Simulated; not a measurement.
{"material": "amorphous Si₈₁Sr₁₉ oxynitride with 57% N", "family": "silicate glasses and oxynitrides", "design": {"base": "Si", "second": "Sr", "second_percent": 19, "third": null, "third_percent": 0, "fourth": null, "fourth_percent": 0, "nitrogen": 57}, "nominal_atomic_percent": {"N": 33.33, "O": 25.15, "Si": 33.63, "Sr": 7.89}, "method": "One cell of this glass, which learned potentials quenched from the melt and DFT then relaxed. One cell's values scatter about the glass's. Springs kept the hot anions from pairing. So fast a quench leaves more disorder than a real glass has, and the composition may really crystallise or unmix. VASP then calculated the cells in r²SCAN+rVV10 at one k-point, without spin. A cell counts as relaxed if no force is over 0.15 eV/Å. A learned potential proposes how the ions follow a strain or a field, and directions in which it slides are pinned. That can leave one cell's modulus a fifth too high. The moduli are Voigt's averages, an upper bound. Neighbours are counted within 1.32 times the cation's usual distance to its three nearest anions, and their means are over the cations. The mean bond length averages each kind of bond's median. The formation energy is from the elements' crystals and molecules, whose runs had their own cutoff and k-meshes, with no correction. The electrons' responses are plain r²SCAN's. The spectrum is of independent electrons on a finer mesh, with the empty bands raised by HSE06's shift. Tauc's line is fitted where α is 30,000 to 200,000 per cm, and no gap is given where it ends well below the cells' lowest transitions. The index is at 633 nm, from ε∞ in a finite field, with that spectrum's dispersion.", "check_against_measurements": {"summary": "Against measurements on dense films and bulk glasses of oxides and oxynitrides, this method's mean error, and its root-mean-square error in a change, were: density 1% low and 5% (45 cases); Young's modulus 18% low and 21% (29 cases); index 1% high and 3% (34 cases); dielectric constant κ 3% low and 37% (76 cases); Tauc gap 13% low and 23% (31 cases, and 1 with no value). Over amorphous materials of all sorts, they were 1% high and 2% for 50 bond lengths, and 1% high and 13% for 53 coordination numbers. No formation energy or thermal conductivity was compared.", "properties": {"density": {"bar": "met", "least_change_taken_as_resolved": "12%"}, "Young's modulus": {"bar": "missed, with an error in a change of 21% (23% among films), against a bar of 11% and 64% for predicting no change", "least_change_taken_as_resolved": "26%"}, "refractive index": {"bar": "missed, with an error in a change of 4.1% among films, against a bar of 3.5% and 19% for predicting no change", "least_change_taken_as_resolved": "7%"}, "dielectric constant κ": {"bar": "missed, with an error in a change of 37% (45% among films), against a bar of 15% and 90% for predicting no change", "least_change_taken_as_resolved": "45%"}, "Tauc gap": {"bar": "missed, with an error in a change of 23%, against a bar of 9% and 39% for predicting no change", "least_change_taken_as_resolved": "26%"}, "mean bond length": {"bar": "missed, with an error in a change of 2.7% among films, against a bar of 2% and 22% for predicting no change", "least_change_taken_as_resolved": "4%"}, "mean coordination number": {"bar": "missed, with an error in a change of 13% (15% among films), against a bar of 10% and 69% for predicting no change", "least_change_taken_as_resolved": "17%"}}}, "atoms_in_the_cell": {"N": 34, "O": 25, "Si": 34, "Sr": 8}, "density_g_per_cm3": 3.087, "youngs_modulus_gpa": 115.319, "mean_coordination": 4.571, "mean_bond_length_angstrom": 2.011, "formation_energy_ev_per_atom": -1.914, "static_dielectric_constant": 9.509, "refractive_index": 1.796, "tauc_gap_ev": 4.763, "bulk_modulus_gpa": 69.874, "shear_modulus_gpa": 47.072, "electronic_dielectric_constant": 3.147, "hse06_gap_between_levels_at_gamma_ev": 4.427, "failures": [], "structure_from_the_learned_potential": {"cubic_cell_side_angstrom": 11.093, "positions_angstrom": {"N": [[0.874, 7.853, 1.878], [10.437, 5.782, 10.045], [9.327, 11.034, 7.465], [4.809, 1.73, 3.422], [2.477, 10.097, 9.905], [9.846, 6.732, 3.519], [5.504, 9.946, 2.267], [4.72, 3.002, 6.078], [3.092, 0.228, 1.325], [8.142, 4.49, 3.473], [3.013, 1.928, 10.361], [1.942, 3.078, 7.69], [2.619, 1.289, 4.754], [1.772, 4.195, 10.325], [3.366, 4.07, 3.863], [9.727, 3.26, 5.324], [0.89, 2.149, 1.324], [4.51, 8.068, 9.56], [3.867, 4.32, 8.593], [3.614, 8.771, 5.769], [3.146, 3.776, 1.481], [3.246, 5.467, 6.167], [7.575, 1.816, 3.925], [7.312, 6.844, 8.706], [8.274, 1.324, 9.768], [3.503, 6.474, 2.222], [10.24, 2.698, 8.053], [5.821, 3.742, 2.333], [5.154, 10.757, 10.574], [7.728, 10.105, 0.529], [7.873, 2.425, 7.483], [2.58, 10.943, 7.145], [7.878, 4.279, 9.717], [2.984, 9.096, 3.164]], "O": [[5.579, 5.339, 4.645], [1.103, 5.335, 3.025], [7.0, 8.469, 6.408], [0.495, 9.462, 8.157], [9.706, 3.356, 0.29], [7.006, 6.442, 2.718], [4.904, 0.221, 5.723], [9.907, 2.586, 2.802], [1.217, 7.504, 4.579], [3.211, 8.605, 0.706], [6.247, 4.747, 7.507], [9.826, 10.115, 10.019], [0.471, 1.251, 6.224], [0.827, 0.872, 8.82], [1.307, 5.675, 8.067], [1.187, 10.035, 5.028], [4.984, 10.047, 7.87], [1.978, 7.058, 10.091], [9.777, 0.773, 0.86], [8.781, 5.71, 1.006], [9.28, 8.414, 7.958], [8.85, 5.023, 7.233], [6.454, 1.274, 1.327], [7.026, 9.334, 9.027], [5.75, 2.581, 8.933]], "Si": [[7.596, 8.265, 7.883], [8.744, 0.071, 10.865], [7.604, 5.29, 8.32], [10.349, 2.267, 1.27], [8.68, 5.901, 2.68], [9.094, 1.384, 8.227], [2.718, 3.177, 9.249], [10.008, 9.85, 8.366], [4.22, 1.583, 5.038], [0.369, 6.907, 3.152], [9.187, 3.418, 6.858], [3.523, 0.282, 10.795], [0.618, 2.03, 7.662], [5.411, 9.536, 9.367], [4.229, 4.495, 5.246], [2.054, 2.925, 0.463], [0.98, 5.679, 9.754], [4.22, 3.16, 2.681], [9.3, 4.778, 10.763], [2.691, 5.091, 2.64], [1.72, 0.334, 5.727], [2.519, 4.725, 7.44], [4.011, 10.187, 6.608], [6.244, 10.745, 0.943], [6.527, 4.928, 3.328], [6.396, 2.02, 2.779], [5.164, 3.524, 7.703], [2.987, 8.398, 10.194], [3.888, 10.248, 2.263], [8.786, 2.988, 3.964], [2.264, 8.821, 4.715], [7.375, 2.67, 9.191], [1.655, 10.584, 8.51], [2.548, 7.853, 1.981]], "Sr": [[10.525, 6.728, 6.342], [4.88, 7.047, 7.28], [8.64, 7.901, 10.792], [4.528, 5.548, 11.016], [7.391, 0.242, 5.887], [0.874, 2.932, 4.091], [0.773, 10.475, 1.16], [5.429, 8.009, 3.839]]}}, "structure_relaxed_by_dft": {"cubic_cell_side_angstrom": 11.085, "positions_angstrom": {"N": [[0.886, 7.848, 1.865], [10.422, 5.79, 10.044], [9.316, 11.017, 7.439], [4.806, 1.722, 3.415], [2.483, 10.093, 9.907], [9.834, 6.748, 3.497], [5.505, 9.968, 2.294], [4.706, 2.995, 6.068], [3.093, 0.234, 1.329], [8.138, 4.501, 3.468], [3.009, 1.93, 10.357], [1.945, 3.067, 7.678], [2.618, 1.254, 4.731], [1.758, 4.182, 10.315], [3.353, 4.06, 3.863], [9.744, 3.278, 5.319], [0.893, 2.145, 1.34], [4.523, 8.064, 9.568], [3.863, 4.323, 8.586], [3.607, 8.761, 5.789], [3.143, 3.775, 1.479], [3.239, 5.471, 6.16], [7.563, 1.843, 3.952], [7.295, 6.842, 8.686], [8.254, 1.305, 9.743], [3.507, 6.469, 2.234], [10.226, 2.697, 8.044], [5.816, 3.737, 2.341], [5.161, 10.753, 10.583], [7.728, 10.089, 0.536], [7.858, 2.413, 7.461], [2.586, 10.948, 7.151], [7.869, 4.268, 9.703], [2.984, 9.103, 3.177]], "O": [[5.567, 5.339, 4.637], [1.088, 5.326, 3.008], [6.995, 8.496, 6.393], [0.504, 9.448, 8.153], [9.701, 3.355, 0.293], [6.99, 6.453, 2.715], [4.909, 0.215, 5.723], [9.889, 2.571, 2.802], [1.216, 7.493, 4.568], [3.221, 8.587, 0.706], [6.238, 4.738, 7.492], [9.817, 10.111, 9.995], [0.471, 1.251, 6.218], [0.817, 0.872, 8.818], [1.295, 5.657, 8.061], [1.171, 10.015, 5.051], [4.989, 10.052, 7.881], [1.99, 7.043, 10.074], [9.779, 0.768, 0.845], [8.748, 5.708, 0.991], [9.278, 8.4, 7.948], [8.839, 5.023, 7.226], [6.477, 1.28, 1.336], [7.036, 9.33, 9.024], [5.732, 2.571, 8.927]], "Si": [[7.593, 8.264, 7.873], [8.733, 0.069, 10.852], [7.592, 5.285, 8.31], [10.341, 2.261, 1.271], [8.665, 5.908, 2.667], [9.08, 1.374, 8.202], [2.714, 3.174, 9.241], [10.007, 9.84, 8.345], [4.215, 1.572, 5.028], [0.367, 6.906, 3.135], [9.176, 3.418, 6.851], [3.529, 0.285, 10.797], [0.61, 2.034, 7.659], [5.421, 9.536, 9.377], [4.219, 4.492, 5.24], [2.05, 2.923, 0.467], [0.973, 5.669, 9.749], [4.212, 3.154, 2.679], [9.285, 4.768, 10.748], [2.683, 5.087, 2.64], [1.716, 0.326, 5.73], [2.514, 4.718, 7.43], [4.012, 10.183, 6.618], [6.251, 10.744, 0.957], [6.52, 4.932, 3.322], [6.398, 2.031, 2.786], [5.153, 3.516, 7.693], [2.994, 8.393, 10.192], [3.888, 10.284, 2.311], [8.784, 3.002, 3.971], [2.262, 8.811, 4.726], [7.36, 2.657, 9.172], [1.657, 10.581, 8.514], [2.562, 7.853, 1.992]], "Sr": [[10.519, 6.717, 6.328], [4.872, 7.043, 7.292], [8.69, 7.896, 10.755], [4.505, 5.57, 11.02], [7.392, 0.177, 5.838], [0.879, 2.91, 4.072], [0.782, 10.45, 1.164], [5.467, 8.048, 3.877]]}}, "run_times": ["melt and quench on the learned potential PET-MAD-S 1.6 (with VASP's single points, to correct its pressure), 6 runs (99 to 104 atoms): 3,051 to 7,022 s each on 4 vCPUs (AMD EPYC, Intel Xeon).", "r²SCAN+rVV10 relaxation in VASP, 6 runs (99 to 104 atoms): 342 to 1,326 s each on 16 vCPUs (AMD EPYC, Intel Xeon).", "r²SCAN response to a field in VASP, 4 runs (101 to 104 atoms): 1,096 to 1,746 s each on 16 vCPUs (AMD EPYC).", "r²SCAN+rVV10 force constants in VASP, 4 runs (101 to 104 atoms): 495 to 1,150 s each on 16 vCPUs (AMD EPYC, Intel Xeon).", "r²SCAN+rVV10 elastic constants in VASP, 6 runs (99 to 104 atoms): 673 to 1,280 s each on 16 vCPUs (AMD EPYC, Intel Xeon).", "HSE06 levels in VASP, 4 runs (101 to 104 atoms): 154 to 221 s each on 16 vCPUs (AMD EPYC).", "r²SCAN optical spectrum in VASP, 4 runs (101 to 104 atoms): 365 to 647 s each on 16 vCPUs (AMD EPYC, Intel Xeon)."]}